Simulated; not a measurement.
{"formula": "Zn12Al17", "space_group": "I-43m", "property": "optical response and colour of a metal", "method": {"name": "r²SCAN", "program": "dft", "known_error": "In our tests on 21 metals, its reflectance near 633 nm missed the measured one by 4 percentage points in the median, but by 19 to 28 in copper, TiN and AuAl₂, and in an earlier test by 38 in VN."}, "notes": ["The spectrum is that of independent particles, without local fields or spin–orbit coupling. The free electrons' damping isn't calculated, but taken as 0.1 eV. The transitions between bands are smeared by 0.1 eV, and their lifetimes, which would smooth peaks and dips, are left out.", "A reflectance is a flat surface's at normal incidence, and the colour is that of its mirror reflection in daylight. They and ε are means over polarisations. The film is free-standing and has that mean ε, and the sunlight is AM1.5G. The sphere is far smaller than the wavelength, and a value for a range is a mean over photon energy.", "The lowest plasmon is taken as the first energy at which ε₁ rises through zero with an ε₂ under 2, or under 5 if that zero is sharp. The strongest peak of energy loss can lie far higher. Over 8 eV ε₁ often grazes zero, so the plasmon can be many eV wide, and another zero could have counted. Its energy hasn't been tested against measurement."], "values": {"unscreened_plasma_energy_of_free_electrons_eV": 5.83, "lowest_plasmon_eV": 14.75, "interband_onset_eV": null, "reflectance_percent": {"450 nm": 90, "550 nm": 90, "633 nm": 89, "650 nm": 89}, "permittivity_at_633_nm": {"ε1": -54, "ε2": 27}, "interband_ε2": {"0.5 eV": 347, "0.75 eV": 221, "1 eV": 127, "1.25 eV": 78, "1.5 eV": 48, "2 eV": 25, "3 eV": 6.8, "5 eV": 1.4}, "plasmonic_quality_−ε1/ε2_at_633_nm": 2.0, "colour_CIELAB": {"L*": 96, "a*": 0, "b*": 0, "C*": 0}, "sunlight_absorbed_by_an_opaque_piece_percent": 10, "daylight_through_a_10_nm_film_percent": 8, "absorption_of_a_small_sphere_in_water_um2_per_um3": {"400 to 700 nm": 2.8, "700 to 1350 nm": 0.76}, "mean_interband_ε2_from_800_to_2500_nm": 150}, "structure": {"cell": {"a": 9.654}, "sites": [["Zn", "24g", 0.0938, 0.0938, 0.2844], ["Al", "2a", 0, 0, 0], ["Al", "8c", 0.3335, 0.3335, 0.3335], ["Al", "24g", 0.1413, 0.1413, 0.5467]], "relaxed_in": "r²SCAN", "starting_structure": "a calculated one from the Alexandria database"}, "ground_state": {"method": "r²SCAN", "program": "dft", "energy_above_hull_meV_per_atom": 61, "magnetic_order": "none"}, "notes_on_the_results": {"notes": ["With the transitions between bands, the lowest plasmon lies at 14.75 eV, where the mean ε₁ rises through zero and ε₂, with the free electrons' part, is 0.33.", "The mean ε₂ of the transitions between bands is already over 1 at 0.3 eV, the lowest energy that is looked at, so no onset is given. A clear window, in which it stays under 1 just above the plasmon, is looked for only where the plasmon lies under 5 eV.", "The absorption of a small sphere of it in water has no strong, clear peak between 0.5 and 5 eV, but rises to 30 μm² per μm³ by 5 eV. The sphere's plasmon needs ε₁ near −3.5 and a small ε₂."]}, "run_times": {"this_property": ["r²SCAN single point with independent-particle optics (29 atoms, 6×6×6 k-mesh, 238 bands, k·p interpolation between the k-points): 1.8 min on 16 vCPUs (Intel Xeon)."]}}